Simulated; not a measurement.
{"what": "The passage of one Zr atom through monolayer 1H-MoTe₂ with no defect.", "series": ["Metals through monolayer 1H-MoTe₂ with no defect (the metal changes)", "Zr through openings in monolayer 1H-MoTe₂ (the opening changes)", "Zr through sheets with no defect (the sheet changes)"], "method": "Plane-wave PAW DFT in our DFT code, with a smooth cutoff about 450 eV, Gaussian smearing of 0.01 eV, a dipole correction and a search for lower electronic states at each minimum and top. Structures, and every value that names no other method, are from r²SCAN+rVV10 on Γ alone, at its own lattice constant. The values of HSE06+rVV10, rev-vdW-DF2, RPBE are single points at those structures, and not their own minima or saddles. HSE06's rVV10 has our DFT code's own fitted damping. RPBE has no dispersion. Each value under energies includes the change that r²SCAN+rVV10 gave on a Γ-centred 3×3 k-mesh. The periodic cell is neutral, with one guest, and the sheet free-standing, with no substrate, metal film or field. Energies are static, with no zero-point or thermal terms, and with collinear spin and no spin–orbit coupling.", "search": "The learned potential PET-MAD-S 1.6 proposed the structures: it dropped the atom on up to ten spots of each face (or of one, where they're alike) and put it at 16 random places in the sheet, all within 2.6 Å of the cell's middle, and relaxed 14 ways through, of which 1 had its minima relaxed in DFT. The minima and tops given here were then relaxed in r²SCAN+rVV10, with every atom free and the cell fixed, the tops by a climbing elastic band. The atom was also dropped on any of the usual sites that those lacked in r²SCAN+rVV10 itself. The path is the lowest over all those hops, which may be joined through copies by symmetry. Hops that looked far lower than the highest weren't climbed. No search was made for a path on which one of the sheet's atoms goes on in the guest's place, so a lower route may exist.", "lab_check": "The barriers are unchecked, as we found no measured one for a metal's passage through a known opening. Against related measurements, mostly on supported sheets or bulk crystals, r²SCAN+rVV10 missed two of our marks. Taking a top under the free atom's energy plus 0.3 eV as passable, it gave 4 of 5 reported outcomes (3 of them inferred with DFT's help), but not the only one that was blocked, Au at bilayer silica. For K on graphene it gave a binding 46% (0.46 eV) stronger, and a height just over 7% lower, than those on graphite, against marks of 25% and 7%. It met our marks on 6 bond lengths in graphene's holes (1.2% off on average; 4 are EXAFS fits of N-doped carbon powders) and on adatoms' sites and magnetism (5 of 6 right, but not Co's site).", "known_errors": "The search can miss a lower path or minimum. A second one, with other random starts and twice the effort, moved 5 of 58 random cases' barriers by over 0.1 eV: one down by 0.4 eV (53%), and four up by 8 to 14%. Another learned potential led DFT to a barrier over 0.1 eV lower in 2 of 27 (by 4 to 5%), and to such a deeper minimum in 1 of 28 (by 7% of its binding). Cells about twice as large moved 10 barriers by 0.05 eV on average (1.5% of their mean, but 45% of the smallest), and their binding energies by up to 7%, though the cases that depend most on the k-mesh weren't among them. In 4 cases VASP, on the same structures, differed by up to 0.02 eV in the barrier (at most 8%) and up to 0.13 eV in the binding energy (29% of that one).", "definitions": "A minimum counts if the guest has pulled none of the sheet's atoms from its place, or else only where no other was found. A landing is the lowest such one that an atom dropped from that side relaxed into, which can lie within the sheet, or at which the proposed paths stopped at over 2.3 Å from the middle on that side, if the way from there has the same top. A barrier is the path's top over that landing, so it leaves out the energy to get away again afterwards. The binding energy is the free atom's and the empty sheet's, less that of the deepest minimum that counts, which needn't lie on the path. A height is over the sheet's middle plane, as that lies about the atom. The solid metal is hcp Zr.", "doubts": ["Some of these results are doubtful; see the notes after them."], "empty_sheet": {"cell": "Mo21Te42", "unstrained_lattice_constant_A": 3.54, "faces_are_alike": true, "widest_straight_channel_radius_to_the_nuclei_A": 2.04, "cell_moment_muB": {"r²SCAN+rVV10": 0.0, "HSE06+rVV10": 0.0, "rev-vdW-DF2": 0.0, "RPBE": 0.0}, "highest_filled_and_lowest_empty_level_from_the_upper_vacuum_eV": {"r²SCAN+rVV10": [-5.07, -3.9], "HSE06+rVV10": [-5.31, -3.77]}}, "free_atom_moment_muB": {"r²SCAN+rVV10": 4.0, "HSE06+rVV10": 4.0, "rev-vdW-DF2": 2.0, "RPBE": 2.0}, "outcome": "A trap lies on the path, out of which the atom has to climb about 3.8 eV in r²SCAN+rVV10, more than the barrier from above. In r²SCAN+rVV10 the cell's moment is 4 μB at the upper landing and 2 at the top, so the barrier assumes that the spin changes freely on the way. In its deepest minimum the guest has taken the site of one Mo, which it has pushed 2.0 Å away. That minimum still counts, as that atom keeps at least half of its bonds.", "energies": {"barrier_from_above_eV": {"r²SCAN+rVV10": 0.5, "HSE06+rVV10": 0.39, "rev-vdW-DF2": 0.28, "RPBE": 0.47}, "binding_energy_eV": {"r²SCAN+rVV10": 5.41, "HSE06+rVV10": 6.34, "rev-vdW-DF2": 5.65, "RPBE": 4.68}, "top_over_the_free_atom_eV": {"r²SCAN+rVV10": -1.74, "HSE06+rVV10": -2.2, "rev-vdW-DF2": -2.12, "RPBE": -1.3}, "top_over_the_deepest_minimum_eV": {"r²SCAN+rVV10": 3.66, "HSE06+rVV10": 4.14, "rev-vdW-DF2": 3.53, "RPBE": 3.38}, "deepest_minimum_over_the_solid_metal_eV": {"r²SCAN+rVV10": 0.55}, "top_over_the_solid_metal_eV": {"r²SCAN+rVV10": 4.21}}, "agreement": {"barrier_from_above": "The 4 functionals span 0.22 eV (44% of r²SCAN+rVV10's value), and agree on the sign.", "binding_energy": "The 4 functionals span 1.66 eV (31% of r²SCAN+rVV10's value), and agree on the sign.", "top_over_the_free_atom": "The 4 functionals span 0.90 eV (52% of r²SCAN+rVV10's value), and agree on the sign."}, "landing_from_above": {"height_A": 3.5, "nearest_neighbours_A": {"Te": [2.77, 2.77, 2.81], "Mo": [3.47]}, "guest_hirshfeld_moment_muB": 1.98, "guest_bader_charge_e": 0.97, "largest_move_of_a_sheet_atom_A": 0.2, "cell_moment_muB": {"r²SCAN+rVV10": 4.0, "HSE06+rVV10": 4.0, "rev-vdW-DF2": 4.0, "RPBE": 4.0}, "highest_filled_and_lowest_empty_level_from_the_upper_vacuum_eV": {"r²SCAN+rVV10": [-3.78, -3.48], "HSE06+rVV10": [-3.9, -3.3]}}, "deepest_minimum": {"height_A": -0.0, "nearest_neighbours_A": {"Mo": [2.61, 3.15, 3.17], "Te": [2.73, 2.73, 3.04, 3.04, 3.04, 3.04]}, "guest_hirshfeld_moment_muB": 0.0, "guest_bader_charge_e": 1.5, "sheet_bonds_opened": ["Mo–Te from 2.72 to 4.86 Å", "Mo–Te from 2.72 to 4.86 Å"], "sheet_bonds_made": ["Mo–Mo from 3.54 to 2.50 Å", "Mo–Mo from 3.54 to 2.50 Å", "Mo–Te from 4.46 to 2.74 Å", "Mo–Te from 4.46 to 2.74 Å"], "largest_move_of_a_sheet_atom_A": 2.02, "cell_moment_muB": {"r²SCAN+rVV10": 0.0, "HSE06+rVV10": 0.0, "rev-vdW-DF2": 0.0, "RPBE": 0.0}, "highest_filled_and_lowest_empty_level_from_the_upper_vacuum_eV": {"r²SCAN+rVV10": [-4.93, -3.99], "HSE06+rVV10": [-5.17, -3.9]}}, "top_of_the_path": {"height_A": 2.6, "nearest_neighbours_A": {"Te": [2.64, 2.7, 2.7], "Mo": [2.75]}, "guest_hirshfeld_moment_muB": 0.4, "guest_bader_charge_e": 1.24, "sheet_bonds_opened": ["Mo–Te from 2.72 to 3.95 Å"], "largest_move_of_a_sheet_atom_A": 0.89, "cell_moment_muB": {"r²SCAN+rVV10": 2.0, "HSE06+rVV10": 2.0, "rev-vdW-DF2": 0.0, "RPBE": 0.0}, "highest_filled_and_lowest_empty_level_from_the_upper_vacuum_eV": {"r²SCAN+rVV10": [-4.13, -3.8], "HSE06+rVV10": [-4.38, -3.65]}, "energy_of_bending_the_sheet_alone_eV": 3.08}, "path": {"about": "From above to below, in r²SCAN+rVV10, without the finer mesh. Energies count from the landing from above, and the images' include the smearing's entropy.", "steps": [{"minimum_eV": 0.0, "height_A": 3.5, "nearest_neighbours_A": {"Te": [2.77, 2.77, 2.81], "Mo": [3.47]}}, {"hop": "climbed", "top_eV": 0.5, "images_height_A": [3.5, 3.02, 2.6, 2.14, 1.6, 1.09, 0.65, 0.25, -0.0], "images_eV": [0.0, 0.47, 0.5, 0.35, -0.37, -1.17, -2.05, -2.96, -3.29], "images_cell_moment_muB": [4.0, 2.0, 2.0, 0.0, 0.0, 0.0, 0.0, 0.0, 0.0]}, {"minimum_eV": -3.29, "height_A": -0.0, "nearest_neighbours_A": {"Mo": [2.61, 3.15, 3.17], "Te": [2.73, 2.73, 3.04, 3.04, 3.04, 3.04]}}, {"hop": "a copy of another by symmetry", "top_eV": 0.5, "images_height_A": [0.0, -0.25, -0.65, -1.09, -1.6, -2.14, -2.6, -3.02, -3.5], "images_eV": [-3.29, -2.96, -2.05, -1.17, -0.37, 0.35, 0.5, 0.47, 0.0], "images_cell_moment_muB": [0.0, 0.0, 0.0, 0.0, 0.0, 0.0, 2.0, 2.0, 4.0]}, {"minimum_eV": 0.0, "height_A": -3.5, "nearest_neighbours_A": {"Te": [2.77, 2.77, 2.81], "Mo": [3.47]}}]}, "structures": {"about": "Cartesian positions in Å, from r²SCAN+rVV10, of the guest and of 24 of the sheet's atoms about its way.", "cell": [[15.928, 3.065, 0.0], [-10.619, 12.261, 0.0], [0.0, 0.0, 18.0]], "empty": ["Mo 0.00 2.04 0.00", "Te 1.77 1.02 1.80", "Te 1.77 1.02 -1.80", "Te 0.00 4.09 1.80", "Te 0.00 4.09 -1.80", "Mo 5.31 -1.02 0.00", "Mo 3.54 2.04 0.00", "Te 5.31 1.02 1.80", "Te 5.31 1.02 -1.80", "Te -3.54 -2.04 1.80", "Te -3.54 -2.04 -1.80", "Mo 0.00 -4.09 0.00", "Te 1.77 -5.11 1.80", "Te 1.77 -5.11 -1.80", "Mo -1.77 -1.02 0.00", "Te 0.00 -2.04 1.80", "Te 0.00 -2.04 -1.80", "Mo -3.54 2.04 0.00", "Te -1.77 1.02 1.80", "Te -1.77 1.02 -1.80", "Mo 3.54 -4.09 0.00", "Mo 1.77 -1.02 0.00", "Te 3.54 -2.04 1.80", "Te 3.54 -2.04 -1.80"], "landing_from_above": ["Zr 1.72 -0.98 3.57", "Mo -0.04 2.07 0.03", "Te 1.81 1.14 1.80", "Te 1.78 1.00 -1.71", "Te -0.01 4.12 1.80", "Te -0.01 4.08 -1.80", "Mo 5.38 -0.95 0.00", "Mo 3.64 2.08 -0.01", "Te 5.35 1.05 1.82", "Te 5.33 1.03 -1.84", "Te -3.58 -2.05 1.79", "Te -3.53 -2.04 -1.80", "Mo 0.01 -4.15 0.00", "Te 1.76 -5.14 1.82", "Te 1.77 -5.11 -1.82", "Mo -1.80 -1.01 0.02", "Te -0.15 -2.15 1.88", "Te 0.00 -2.05 -1.75", "Mo -3.53 2.03 0.00", "Te -1.78 1.02 1.83", "Te -1.76 1.01 -1.79", "Mo 3.52 -4.15 0.01", "Mo 1.68 -1.04 0.10", "Te 3.61 -2.07 1.80", "Te 3.50 -2.01 -1.70"], "deepest_minimum": ["Zr 1.26 -1.32 0.00", "Mo -0.11 2.06 0.00", "Te 1.73 1.10 1.78", "Te 1.73 1.10 -1.78", "Te -0.02 4.08 1.80", "Te -0.02 4.08 -1.80", "Mo 5.69 -1.26 0.00", "Mo 3.52 2.49 0.00", "Te 5.31 1.03 1.78", "Te 5.31 1.03 -1.78", "Te -3.65 -2.07 1.81", "Te -3.65 -2.07 -1.81", "Mo -0.11 -4.16 0.00", "Te 1.71 -5.11 1.80", "Te 1.71 -5.11 -1.80", "Mo -1.89 -1.09 0.00", "Te -0.31 -2.22 2.05", "Te -0.31 -2.22 -2.05", "Mo -3.58 2.00 0.00", "Te -1.83 0.96 1.79", "Te -1.83 0.96 -1.79", "Mo 3.51 -4.19 0.00", "Mo 3.52 -0.01 0.00", "Te 3.60 -2.12 1.78", "Te 3.60 -2.12 -1.78"], "top_of_the_path": ["Zr 1.57 -1.12 2.81", "Mo -0.05 2.09 0.04", "Te 1.81 1.42 1.91", "Te 1.75 1.09 -1.77", "Te -0.03 4.19 1.77", "Te -0.03 4.07 -1.82", "Mo 5.40 -1.09 -0.03", "Mo 3.53 2.18 -0.04", "Te 5.31 1.04 1.70", "Te 5.27 1.00 -1.82", "Te -3.77 -2.08 1.83", "Te -3.50 -2.04 -1.76", "Mo -0.06 -4.21 0.17", "Te 1.80 -5.17 1.87", "Te 1.73 -5.04 -1.72", "Mo -1.90 -1.03 0.17", "Te -0.65 -2.43 2.27", "Te 0.19 -1.94 -1.30", "Mo -3.54 2.04 0.00", "Te -1.81 1.06 1.87", "Te -1.75 0.94 -1.72", "Mo 3.57 -4.15 0.05", "Mo 2.25 -0.74 0.17", "Te 3.88 -2.20 1.92", "Te 3.59 -2.10 -1.76"]}, "notes_on_the_results": {"doubts": ["The top is a crossing of two electronic states, and not a smooth saddle. Other functionals would put that crossing elsewhere, so their single points there are probably too low."]}, "run_times": ["relaxation with r²SCAN+rVV10 in our DFT code (3 atoms): 9 s on 8 vCPUs (AMD EPYC).", "starting structures, relaxed by the learned potential PET-MAD-S 1.6 (63 atoms): 33 s on 4 vCPUs (AMD EPYC).", "r²SCAN+rVV10 relaxations in our DFT code, with searches for lower electronic states, 8 runs (63 to 64 atoms): 117 to 2,773 s each on 16 vCPUs (AMD EPYC, Intel Xeon).", "a search for resting places and paths, by the learned potential PET-MAD-S 1.6 (64 atoms): 1,231 s on 8 vCPUs (Intel Xeon).", "r²SCAN+rVV10 climbing elastic band in our DFT code, with a search for lower electronic states at its top (64 atoms): 3,703 s on 16 vCPUs (AMD EPYC).", "single points in our DFT code, with searches for lower electronic states, by r²SCAN+rVV10, rev-vdW-DF2, RPBE, 5 runs (1 to 64 atoms): 116 to 3,109 s each on 16 vCPUs (AMD EPYC, Intel Xeon, Intel Xeon 6975P-C).", "HSE06+rVV10 single point in our DFT code, started from r²SCAN+rVV10's, with searches for lower electronic states, 3 runs (64 atoms): 52 to 133 s each on one H100.", "single points in our DFT code, with searches for lower electronic states, by r²SCAN+rVV10 (63 atoms): 358 s on 16 vCPUs (Intel Xeon).", "HSE06+rVV10 single point in our DFT code, started from r²SCAN+rVV10's, with searches for lower electronic states, 2 runs (1 to 63 atoms): 15 to 39 s each on one H200.", "r²SCAN+rVV10 single points of the free atom in our DFT code, from 2 starts of its spin, with searches for lower electronic states (1 atoms): 251 s on 8 vCPUs (Intel Xeon).", "rev-vdW-DF2 single points of the free atom in our DFT code, from 2 starts of its spin, with searches for lower electronic states (1 atoms): 97 s on 8 vCPUs (AMD EPYC).", "RPBE single points of the free atom in our DFT code, from 2 starts of its spin, with searches for lower electronic states (1 atoms): 145 s on 8 vCPUs (Intel Xeon).", "HSE06+rVV10 single points of the free atom in our DFT code, from 2 starts of its spin, with searches for lower electronic states (1 atoms): 185 s on 8 vCPUs (AMD EPYC).", "r²SCAN+rVV10 relaxation of the solid metal in our DFT code (2 atoms): 18 s on 8 vCPUs (Intel Xeon)."]}